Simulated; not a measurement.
{"formula": "Ag3NbSe2S2", "space_group": "Cmm2", "property": "point defect", "of": {"defect": "Se on S's site"}, "method": {"name": "r²SCAN+rVV10 supercell at one k-point, searched from several starting structures in PBEsol, corrected for its size, and set against HSE06's band edges", "program": "VASP 6.6.1, with our DFT code for the band edges and the permittivity, and pydefect 0.10.1 for the correction"}, "notes": ["Charges from +2 to −2 were calculated, in a supercell of 48 atoms whose images lie 10.7 Å apart. There, at one mean-value k-point, away from Γ, VASP relaxed 15 defect structures with PBEsol, and then, with r²SCAN+rVV10, the best at each charge that the defect held. A relaxation stops, often at its first step in the second functional, once it is predicted to gain under 4 meV more in the first or 8 meV in the second, and that gain is counted. One that runs out of steps may have up to 50 meV left. The size correction (after Kumagai and Oba) uses a static permittivity of 5.5 to 5.7 by axis.", "An electron that might trap itself beside it wasn't sought. Only the nearest neighbours are listed, so longer bonds may be left out.", "The remaining notes are on the crystal's structure and ground state.", "r²SCAN+rVV10 puts Cu's and Ag's filled d levels too high, so such a compound's gap is typically 0.6 to 1.1 eV too narrow, and can close."], "caution": "Some of these results are doubtful; see the notes after them.", "values": {"host_band_gap_eV": 2.28, "stable_charges": [0], "transition_levels": [], "formation_energy_with_fermi_level_at_valence_band_top_eV": {"0": -0.12}, "formation_energy_with_fermi_level_in_mid_gap_eV": -0.12, "growth_for_these_energies": {"favours_the_defect": "most", "chemical_potentials_from_elements_at_0_K_eV": {"Se": -0.05, "S": -0.32}, "in_equilibrium_with": ["the phases into which the crystal would decompose, in its place", "solid AgSe₂ (structure by analogy)", "solid Ag₂Se from the Materials Project", "solid AgNb₃S₆ (structure by analogy)", "solid NbSe₃ from the Materials Project"]}, "opposite_growth": {"chemical_potentials_from_elements_at_0_K_eV": {"Se": -0.05, "S": -0.2}, "in_equilibrium_with": ["the phases into which the crystal would decompose, in its place", "solid AgSe₂ (structure by analogy)", "solid Ag₂Se from the Materials Project", "solid AgNb₃S₆ (structure by analogy)", "solid AgNbS₃ (structure by analogy)"], "adds_to_formation_energy_eV": 0.12}}, "structure": {"cell": {"a": 8.347, "b": 8.773, "c": 6.051}, "sites": [["Ag", "2a", 0, 0, 0], ["Ag", "4c", 0.25, 0.25, 0.4981], ["Nb", "2a", 0, 0, 0.4995], ["Se", "4d", 0.2452, 0, 0.7348], ["S", "4e", 0, 0.2163, 0.2748]], "relaxed_in": "r²SCAN+rVV10", "starting_structure": "a calculated one from the Open Quantum Materials Database"}, "ground_state": {"method": "r²SCAN+rVV10", "program": "our DFT code", "energy_above_hull_meV_per_atom": 60, "magnetic_order": "none"}, "notes_on_the_results": {"notes": ["Its formation energy is below zero at every Fermi level, so either the crystal takes up this defect in bulk, or a competing phase that would limit it isn't listed.", "Aligned by the mean electrostatic potential, HSE06's valence-band top lies 0.34 eV below r²SCAN+rVV10's, and its conduction-band bottom 0.30 eV above r²SCAN+rVV10's, whose gap is 1.64 eV with the supercell's settings. Unless it is said below, a deep level stays put while those edges move, so its depth changes by that edge's shift.", "The defect is neutral at every Fermi level, with no level in the gap.", "At a charge of 0, it has 1 Nb at 2.49 Å and 3 Ag at 2.60 Å, where S had 1 Nb at 2.33 Å and 3 Ag at 2.51 Å.", "These energies put the crystal 60 meV per atom above its competing phases of other formulas, so it is taken as level with them, which narrows the chemical potentials' range or fixes them.", "No growth is in equilibrium with so unstable a crystal. Its own atoms' chemical potentials are on average 0.06 eV higher than those that are used, and one element's may be many times that, which would shift the formation energies, but not the levels."], "on_the_method": {"known_error": "This sort of defect wasn't checked systematically, but donors' levels deeper than 0.1 eV were 0.4 eV from measured ones on average, and anion vacancies' 0.6 eV; formation energies were 0.5 eV off for Schottky and Frenkel pairs, nearly all in halides, and a like calculation of neutral oxygen vacancies was 0.8 eV off."}}, "run_times": {"this_property": ["Our DFT code, r²SCAN single point, 2 runs (8 atoms): 8 s (48 k-points) and 15 s (180 k-points) on 4 vCPUs (AMD EPYC).", "Our DFT code, r²SCAN single point with band energies, 3 runs (8 atoms, 48 k-points): from 15 s (bands at 7 k-points) to 20 s (bands at 70 k-points) on 4 vCPUs (AMD EPYC), summing to 52 s.", "Our DFT code, HSE06 single point with band energies (8 atoms, 54 k-points, bands at 4 k-points): 70 s on 16 vCPUs (AMD EPYC).", "Our DFT code, r²SCAN single point with band energies (8 atoms, 108 k-points, bands at 4 k-points): 11 s on 4 vCPUs (AMD EPYC).", "Our DFT code, r²SCAN DFPT Γ-point phonons, permittivity and Born charges with their ground state (8 atoms, 105 k-points, further k-points of its own for the field's response): 35 s on 16 vCPUs (AMD EPYC).", "pydefect, finite-size charge corrections, 12 runs: 2 to 3 s each on 4 vCPUs (AMD EPYC), summing to 25 s.", "Its runs, timed or not, include those on the perfect crystal, and any on an element, but not those behind its hull of competing phases."]}}